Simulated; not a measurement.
{"formula": "BaAg4F12", "space_group": "Im-3m", "property": "relaxed structure and formation energy", "method": {"name": "r²SCAN", "program": "dft", "known_error": "On oxides and halides in our tests, it missed measured formation enthalpies by 0.07 eV per atom and volumes by 1% on average. Its competing phases and elements may have used any of our builds. Put on one zero, their energies agreed within 0.13 meV per atom in nine of ten, but about one magnetic run in fifty ended in another state."}, "notes": ["A learned potential took the relaxation's first steps, and DFT finished it. No distortion of lower symmetry was looked for, except any that an order of spins or orbitals brings, so the crystal may be unstable against one.", "The hull is built from a list of measured and predicted phases of these elements, in the same method. Most of those were relaxed by a learned potential and then loosely by DFT, which in a few left the potential's cell as it was.", "In our tests the cohesive energies of 22 transition metals missed by 0.4 eV per atom on average, and a compound carries its elements' errors in proportion.", "The states at the Fermi level are averaged over about 0.1 eV.", "The formation energy is relative to fcc Ag, bcc Ba and F₂ molecules.", "Our list of phases has no other structure of this formula, so none was compared."], "caution": "Some of these results are doubtful; see the notes after them.", "structure": {"cell": {"a": 8.399}, "sites": [["Ag", "8c", 0.25, 0.25, 0.25], ["Ba", "2a", 0, 0, 0], ["F", "24h", 0, 0.2365, 0.2365]], "relaxed_in": "r²SCAN", "before_relaxation": {"source": "a calculated one from the Open Quantum Materials Database", "space_group": "Im-3m", "cell": {"a": 8.314}, "sites": [["Ag", "8c", 0.25, 0.25, 0.25], ["Ba", "2a", 0, 0, 0], ["F", "24h", 0, 0.2368, 0.2368]]}}, "values": {"formation_energy_eV_per_atom": -1.773, "energy_above_hull_meV_per_atom": 32, "cohesive_energy_eV_per_atom": 3.19, "band_gap_eV": 0.0, "states_at_fermi_level_per_eV_per_atom": 0.33, "unenhanced_sommerfeld_coefficient_mJ_per_K2_per_mol_of_atoms": 0.79, "density_g_per_cm3": 4.47, "volume_Å3_per_atom": 17.43, "magnetic_order": "none", "dimensions_of_bonding": 3, "is_polar": false, "nearest_neighbours_Å": {"Ag–F": 2.11, "Ba–F": 2.81}, "neighbours": {"Ag": "6 F at 2.11 Å [AgF₆ octahedron, angles 84 to 96°]", "Ba": "12 F at 2.81 Å [BaF₁₂ cuboctahedron]", "F": "2 Ag at 2.11 Å (171° apart) and 1 Ba at 2.81 Å"}, "shortest_distances_of_other_pairs_Å": {"Ag–Ba": 3.64}, "lowest_mixture_of_other_formulas": [{"formula": "BaAg2F8", "space_group": "I-4", "share_of_atoms": 0.647, "formation_energy_eV_per_atom": -2.065, "structure_is_by_analogy": true}, {"formula": "AgF2", "space_group": "Pbca", "share_of_atoms": 0.353, "formation_energy_eV_per_atom": -1.328, "structure_is_from": "the Materials Project"}], "energy_above_that_mixture_meV_per_atom": 32}, "notes_on_the_results": {"notes": ["Through its 6 F, Ag shares faces with 2 Ba, and corners with 6 Ag (Ag–F–Ag 171°). Through its 12 F, Ba shares faces with 8 Ag.", "The relaxed crystal is itself among the listed phases, one from OQMD.", "No lower state came from starting with parallel or opposed spins. The first, coarse run had moments, which died in the relaxation.", "By the formula's charges, there are holes on its Ag or its anions, which r²SCAN may spread too far. So the real crystal may have moments or a gap, as most other salts with such holes do in our calculations."]}, "run_times": {"relaxation_and_ground_state": ["The learned potential PET-MAD, first guess at the structure, which DFT may not use (17 atoms): 12 s on 4 vCPUs (Intel Xeon).", "r²SCAN single point, 6 runs (17 atoms): from 8 s (5×5×5 k-mesh, light settings) to 14 s (5×5×5 k-mesh, spin-polarised, light settings) on 4 vCPUs (AMD EPYC), summing to 71 s.", "r²SCAN single point, 7 runs: from 5 s (17 atoms, 9×9×9 k-mesh) to 14 s (34 atoms, 54 k-points, spin-polarised, light settings) on 16 vCPUs, summing to 66 s.", "r²SCAN relaxation, 2 runs (17 atoms, 5×5×5 k-mesh, spin-polarised, 4 steps): 8 to 11 s each on 16 vCPUs (AMD EPYC).", "r²SCAN single point with band energies (17 atoms, 6×6×6 k-mesh, bands at 47 k-points): 10 s on 16 vCPUs (AMD EPYC).", "Together these used 31 vCPU-minutes."]}}